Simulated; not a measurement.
{"formula": "K2LiPuCl6", "space_group": "P2_1/c", "property": "electric field gradients and quadrupole couplings", "method": {"name": "r²SCAN+U (U = 1 eV on Pu)", "program": "dft", "known_error": "In our tests on 74 crystals, none a known magnet or with a U, 83 quadrupole couplings lay typically 10% from the measured ones, but small ones can be far off, and in four salts with nearly degenerate d orbitals Fe's Mössbauer splittings were mostly 1.6 to 3 times too large."}, "notes": ["The gradients are for atoms at rest. Vzz is the tensor's principal value of largest size. A coupling is the size of eQVzz/h, for the isotope's tabulated quadrupole moment Q (Stone, IAEA, INDC(NDS)-0833, 2021). A site's number counts its element's sites in the structure's order.", "Spin–orbit coupling is left out, which can move the gradients at and beside Pu. In our tests it moved some heavy elements' by next to nothing, and Bi's in Bi₂Se₃ by over half.", "The gradients are those of the magnetic state, whose order, uneven filling of the orbitals or slight distortion can give a site a gradient or an asymmetry that the structure's symmetry forbids. Where it makes a site's atoms differ, the largest is given. An NQR line leaves out the hyperfine field of that order, which would split it.", "The remaining notes are on the crystal's structure and ground state.", "With spin–orbit coupling a gap in r²SCAN+U is usually too narrow, so it needn't be nearer the real one than the gap without.", "r²SCAN+U can choose the wrong magnetic order, or give one to a crystal that really has none."], "caution": "The crystal's structure or ground state is in some doubt; see the notes after the results.", "values": {"sites": {"K": {"Vzz_1e21_V_per_m2": -0.7, "asymmetry": 0.23, "isotope": "39K", "quadrupole_coupling_size_MHz": 1.03, "highest_NQR_line_MHz": 0.517}, "Li": {"Vzz_1e21_V_per_m2": -0.028, "asymmetry": 0.49, "isotope": "7Li", "quadrupole_coupling_size_MHz": 0.028, "highest_NQR_line_MHz": 0.014}, "Pu": {"Vzz_1e21_V_per_m2": null}, "Cl1": {"Vzz_1e21_V_per_m2": 3.84, "asymmetry": 0.2, "Vzz_axis": "towards a neighbouring Pu", "isotope": "35Cl", "quadrupole_coupling_size_MHz": 7.58, "highest_NQR_line_MHz": 3.82}, "Cl2": {"Vzz_1e21_V_per_m2": 4.14, "asymmetry": 0.21, "Vzz_axis": "towards a neighbouring Pu", "isotope": "35Cl", "quadrupole_coupling_size_MHz": 8.18, "highest_NQR_line_MHz": 4.12}, "Cl3": {"Vzz_1e21_V_per_m2": 3.09, "asymmetry": 0.38, "Vzz_axis": "at 16° to its shortest bond (to Li)", "isotope": "35Cl", "quadrupole_coupling_size_MHz": 6.11, "highest_NQR_line_MHz": 3.13}}}, "structure": {"cell": {"a": 7.141, "b": 7.484, "c": 12.448, "beta": 124.51}, "sites": [["K", "4e", 0.228, 0.0679, 0.749], ["Li", "2a", 0, 0, 0], ["Pu", "2d", 0.5, 0, 0.5], ["Cl", "4e", 0.1447, 0.2044, 0.4513], ["Cl", "4e", 0.2538, 0.6979, 0.4552], ["Cl", "4e", 0.3308, 0.0229, 0.2408]], "relaxed_in": "r²SCAN+U (U = 1 eV on Pu)", "starting_structure": "a calculated one from the Alexandria database"}, "ground_state": {"method": "r²SCAN+U", "program": "dft", "energy_above_hull_meV_per_atom": 34, "magnetic_order": "ferromagnetic", "kind_of_order_is_decided_in_this_method": false}, "notes_on_the_results": {"notes": ["In 10²¹ V/m², Vzz comes out as +6.26 (asymmetry 0.50) at Pu. That isn't given as a value, since the f shell may be partly filled, and this calculation can't be relied on for which of its orbitals are filled.", "By Löwdin's projections, Cl1's p orbital along the axis of Vzz holds 1.81 electrons, and the two across it 1.88 each on average; Cl2's p orbital along the axis of Vzz holds 1.80 electrons, and the two across it 1.89 each on average; Cl3's p orbital along the axis of Vzz holds 1.82 electrons, and the two across it 1.88 each on average. These counts move charge from anions to cations, so they compare only between sites with like neighbours, and to about 0.03 electron. In our tests an imbalance of under 0.2 electron followed the gradient poorly.", "The remaining notes are on the crystal's structure and ground state.", "The ground state's moments on plutonium are the spins alone, without the orbital moments that spin–orbit coupling brings. The real moments on plutonium, and their order, may be quite different, or they may vanish.", "The magnetic order is undecided, since the lowest states are too close to rank with confidence. The spins lie 7.1 Å or more apart and hardly couple, so they would be paramagnetic at all but the lowest temperatures.", "The electrons with a U may settle in several states, and this is the lowest that a search found in this cell."]}, "run_times": {"this_property": ["r²SCAN+U single point with electric field gradients (20 atoms, 72 k-points, spin-polarised): 63 s on 16 vCPUs (Intel Xeon).", "r²SCAN+U single point (20 atoms, 72 k-points, spin-polarised): 56 s on 16 vCPUs (Intel Xeon).", "Together these used 32 vCPU-minutes."]}}